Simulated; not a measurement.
{"title": "NH₂* + H* → NH* + H₂(g), at two neighbouring top atoms (Al–NH₂ and Al–H) on otherwise H-covered AlN(0001)", "sort": "elimination from an adsorbed fragment", "process": "epitaxy on AlN from the vapour, or its doping, pretreatment or contamination", "equation": "NH₂* + H* → NH* + H₂(g)", "surface": "H-covered AlN(0001): the face that ends in Al. Three top atoms in four bear H, except at the reacting site. The site is two neighbouring top atoms (Al and Al), of which the first bears NH₂ and the second H. In the equation, * marks a group on the surface.", "series": [{"series": "elimination from an adsorbed fragment, as the crystal changes (reaction: NH₂* + H* → NH* + H₂(g); face: (0001); cover of the other sites: H; site: two neighbouring top atoms)", "what_changes": "the crystal", "here": "AlN, at two neighbouring top atoms (Al–NH₂ and Al–H), with one top atom in four uncovered"}, {"series": "elimination from an adsorbed fragment, as the reaction changes (crystal: AlN; face: (0001); cover of the other sites: H; site: two neighbouring top atoms)", "what_changes": "the reaction", "here": "NH₂* + H* → NH* + H₂(g), at two neighbouring top atoms (Al–NH₂ and Al–H), with one top atom in four uncovered"}], "method": {"slab": "The slab has 8 atomic layers, and was built at the bulk's r²SCAN+rVV10 lattice constants. Its lowest two layers are held, as is the underside's ending of H on three dangling bonds in four and BF₃ on the fourth. The top's reconstruction and cover were chosen, and weren't tested against others. For this record DFT relaxed all but the 45 held atoms of the slab's 128 (Al₄₈B₃N₄₉H₁₉F₉), in a periodic cell of 10.75 by 10.75 Å at 120° (1.00 nm²) that is 25 Å high.", "dft": "Plane-wave PAW DFT in our DFT code, with a cutoff of 570 eV (around which the plane waves fade out), a 2×2 mesh of k-points shifted from Γ by 0.5 and 0.5 of a step, Gaussian smearing of 0.02 eV and a dipole correction. Each gas is one molecule in a box, at the same cutoff. Structures were converged on r²SCAN+rVV10's own forces, to 0.03 eV/Å unless a doubt says otherwise, by our optimiser, in which a learned potential only chooses the next point. Each energy is then a single point with a search for lower electronic states, magnetic ones included. The values in HSE06-D3(BJ), rev-vdW-DF2, RPBE and ωB97M-V are such single points on r²SCAN+rVV10's structures, and not those methods' own minima or saddles. RPBE has no dispersion term, so can put a state that dispersion binds, as it does a large adsorbed molecule, far too high.", "search": "Paths were searched with the potential PET-MAD (PET-MAD-S 1.6, learned from r²SCAN without spin), with D3(BJ) added. From 4 choices of reacting atoms it relaxed 96 poses with the bonds half made, tried to climb from 16 of them to saddles, and drove the bonds from 10 other starts, and found 25 paths, repeats included. The choices were of these sorts: the group's H leaves with the other site's H; the group's H leaves with the other site's H, and its N atom bonds to that site. 5 of the lowest paths were then tried in DFT. The record gives one that runs downhill from the gas if there is one, and otherwise the lowest, preferring those without side reactions. Each saddle has a negative curvature in DFT, and was followed down on both sides. A lower path, or another reaction altogether, may exist.", "zero_point_terms": "They are harmonic, from the vibrations of 10 atoms at and around the reacting bonds, with all the others held. Each is for r²SCAN+rVV10's own states, and needn't suit a method whose value is between others."}, "known_errors": ["This sort of step hasn't been checked against measurements. Where 17 of our saddles' energies from the gas were set against experiments, mostly for small molecules on silicon and metals, r²SCAN+rVV10 was off by 0.38 eV on average (70% of their mean size), and too low in 16. On the same structures the error was 0.30 eV (55%) in rev-vdW-DF2, 0.28 eV (51%) in RPBE.", "In 94 random steps of this kind, a second search with two to four times the tries found a path more than 0.1 eV lower, or one with no barrier, in 6, where barriers averaged 1.0 eV. Six slower ones hadn't ended, and neither search can find a mechanism that wasn't among its routes.", "On our structures, mostly of non-metals, VASP's single points repeated 133 of r²SCAN+rVV10's barriers to 0.008 eV on average (1% of their mean size), and 159 reaction energies to 0.012 eV (1%). A finer k-mesh moved such values by under 0.01 eV on average (under 1%), and by 0.17 eV at most.", "Energies are electronic ones, extrapolated to no smearing, with no zero-point, thermal or entropy terms and no spin–orbit coupling. They hold for this slab and coverage, and the slab's size wasn't varied for this case."], "doubts": ["Some of these results are doubtful; see the notes after them."], "reacting_bonds": {"site_and_mechanism": "the group's H leaves with the other site's H", "bonds_to_form": ["H128–H125"], "bonds_to_break": ["N126–H128", "Al3–H125"]}, "outcome": "One saddle was found on the path.", "values": [{"quantity": "barrier", "definition": "The energy of the saddle less that of the surface before the step.", "eV": {"r²SCAN+rVV10": 1.38, "HSE06-D3(BJ)": 1.48, "rev-vdW-DF2": 1.35, "RPBE": 1.35, "ωB97M-V": 1.59}, "agreement": "The slab's 4 methods with dispersion span 0.24 eV, or 17% of r²SCAN+rVV10's value.", "zero_point_term_to_add_eV": {"r²SCAN+rVV10": -0.11}}, {"quantity": "reverse barrier", "definition": "The energy of the saddle less that of the path's end.", "eV": {"r²SCAN+rVV10": 0.83, "HSE06-D3(BJ)": 0.82, "rev-vdW-DF2": 0.82, "RPBE": 0.83, "ωB97M-V": 0.96}, "agreement": "The slab's 4 methods with dispersion span 0.14 eV, or 17% of r²SCAN+rVV10's value.", "zero_point_term_to_add_eV": {"r²SCAN+rVV10": 0.01}}, {"quantity": "reaction energy", "definition": "The energy of the products apart less that of the surface before the step. It's negative where the step releases energy. The surface after was relaxed from this path's end, and may not be in its lowest form.", "eV": {"r²SCAN+rVV10": 0.93, "HSE06-D3(BJ)": 1.05, "rev-vdW-DF2": 0.82, "RPBE": 0.62, "ωB97M-V": 1.01}, "agreement": "The slab's 4 methods with dispersion agree on the sign, and span 0.23 eV, or 25% of r²SCAN+rVV10's value. RPBE, without dispersion, has the same sign as r²SCAN+rVV10.", "zero_point_term_to_add_eV": {"r²SCAN+rVV10": -0.24}}, {"quantity": "reaction energy before anything leaves", "definition": "The energy of the path's end less that of the surface before the step.", "eV": {"r²SCAN+rVV10": 0.55, "HSE06-D3(BJ)": 0.66, "rev-vdW-DF2": 0.52, "RPBE": 0.52, "ωB97M-V": 0.63}, "agreement": "The slab's 4 methods with dispersion agree on the sign, and span 0.14 eV, or 25% of r²SCAN+rVV10's value. RPBE, without dispersion, has the same sign as r²SCAN+rVV10.", "zero_point_term_to_add_eV": {"r²SCAN+rVV10": -0.12}}, {"quantity": "desorption energy of what leaves", "definition": "The energy of the products apart less that of the path's end. It includes the surface's relaxation afterwards, and no barrier to it was searched for.", "eV": {"r²SCAN+rVV10": 0.37, "HSE06-D3(BJ)": 0.4, "rev-vdW-DF2": 0.3, "RPBE": 0.1, "ωB97M-V": 0.38}, "agreement": "The slab's 4 methods with dispersion agree on the sign, and span 0.10 eV, or 27% of r²SCAN+rVV10's value. RPBE, without dispersion, has the same sign as r²SCAN+rVV10.", "zero_point_term_to_add_eV": {"r²SCAN+rVV10": -0.12}}], "rate_constants": {"about": "log₁₀ of rates in s⁻¹ over one saddle at one site, by harmonic transition-state theory. Each takes its method's energies, and r²SCAN+rVV10's quantum vibrations of the atoms that the zero-point terms cover, with those under 50 cm⁻¹ raised to that. The spread is that of the methods with dispersion. It isn't the whole error, since tunnelling, other paths, anharmonic motion and the other atoms' entropy are left out. None is given where a barrier is too low for the theory, or from a molecule that the method binds by under 3kT. They haven't been checked against measurements, and aren't rates of growth or etching.", "tables": [{"of": "From the surface before the step over the saddle.", "rates": [{"celsius": 1100, "log10_per_second": {"r²SCAN+rVV10": 8.3, "HSE06-D3(BJ)": 8.0, "rev-vdW-DF2": 8.5, "RPBE": 8.4, "ωB97M-V": 7.6}, "spread_in_decades": 0.9}, {"celsius": 1350, "log10_per_second": {"r²SCAN+rVV10": 9.1, "HSE06-D3(BJ)": 8.8, "rev-vdW-DF2": 9.2, "RPBE": 9.2, "ωB97M-V": 8.4}, "spread_in_decades": 0.8}, {"celsius": 1600, "log10_per_second": {"r²SCAN+rVV10": 9.6, "HSE06-D3(BJ)": 9.4, "rev-vdW-DF2": 9.7, "RPBE": 9.7, "ωB97M-V": 9.1}, "spread_in_decades": 0.6}]}]}, "states": {"about": "All of these are r²SCAN+rVV10's, unless a key names another method. An atom's number is its place in the cell, and a bonded neighbour is any atom within about 1.3 times the sum of the covalent radii, which at a saddle can be a mere contact. Energies count from the surface before the step, with any arriving gas far away. An imaginary wavenumber is from DFT's curvature along a direction that the optimiser's model gave, so its size is a lower limit. Stiff vibrations are the harmonic ones above 1300 cm⁻¹, of the atoms around the reacting bonds alone. A slab's gap and edges are those of the whole thin slab at its k-points, surface states and underside included, so they aren't the material's own. Those points omit Γ, so they can overstate even the slab's gap, and serve only to compare states. Where a molecule has no bound empty level, its LUMO is a state of its box. The dipole is the whole cell's, and is positive where its positive end is on top.", "in_order": [{"state": "the surface before the step", "is": "a minimum", "energy_eV": 0.0, "lengths_Å": {"H128–H125": 3.47, "N126–H128": 1.02, "Al3–H125": 1.59}, "stiff_vibrations_per_cm": [1551, 1895, 3384, 3486], "bonded_neighbours_Å": {"Al3": "H125 1.59, N17 1.91, N13 1.92, N15 1.92", "H125": "Al3 1.59", "N126": "H128 1.02, H127 1.02, Al6 2.00, Al10 2.02", "H128": "N126 1.02"}, "bader_charges_e": {"Al3": 2.44, "H125": -0.76, "N126": -1.65, "H128": 0.41}, "gap_eV": {"r²SCAN+rVV10": 4.24, "HSE06-D3(BJ)": 5.02}, "band_edges_from_the_vacuum_eV": {"r²SCAN+rVV10": {"highest_filled": -7.56, "lowest_empty": -3.32}, "HSE06-D3(BJ)": {"highest_filled": -8.07, "lowest_empty": -3.04}}, "dipole_e_Å": 0.08}, {"state": "the path's start", "is": "a minimum", "energy_eV": 0.0, "lengths_Å": {"H128–H125": 2.02, "N126–H128": 1.02, "Al3–H125": 1.59}, "other_bonds_since_the_reactants": "Al1–N126 formed, and Al10–N126 parted"}, {"state": "the saddle", "is": "a saddle", "energy_eV": 1.38, "lengths_Å": {"H128–H125": 0.87, "N126–H128": 1.66, "Al3–H125": 1.81}, "angles_deg": {"N126–H128–H125": 165, "Al3–H125–H128": 76}, "imaginary_wavenumber_per_cm": 653, "stiff_vibrations_per_cm": [1699, 2594, 3535], "bonded_neighbours_Å": {"Al3": "H128 1.80, H125 1.81, N13 1.86, N17 1.87, N15 1.92, N126 2.42", "H125": "H128 0.87, Al3 1.81", "N126": "H127 1.01, Al6 1.92, Al1 1.93, Al3 2.42", "H128": "H125 0.87, Al3 1.80"}, "bader_charges_e": {"Al3": 2.5, "H125": -0.33, "N126": -1.87, "H128": 0.17}, "gap_eV": {"r²SCAN+rVV10": 3.76, "HSE06-D3(BJ)": 4.55}, "dipole_e_Å": 0.14, "other_bonds_since_the_reactants": "Al1–N126 formed, and Al10–N126 parted"}, {"state": "the path's end", "is": "a minimum", "energy_eV": 0.55, "lengths_Å": {"H128–H125": 0.76, "N126–H128": 4.94, "Al3–H125": 3.75}, "stiff_vibrations_per_cm": [3560, 4096], "bonded_neighbours_Å": {"Al3": "N13 1.88, N17 1.88, N15 1.97, N126 1.97", "H125": "H128 0.76", "N126": "H127 1.01, Al6 1.97, Al3 1.97, Al1 1.99", "H128": "H125 0.76"}, "bader_charges_e": {"Al3": 2.48, "H125": -0.03, "N126": -2.0, "H128": 0.01}, "gap_eV": {"r²SCAN+rVV10": 4.37, "HSE06-D3(BJ)": 5.14}, "dipole_e_Å": 0.28, "other_bonds_since_the_reactants": "Al1–N126 and Al3–N126 formed, and Al10–N126 parted"}, {"state": "the surface after the step", "is": "a minimum", "stiff_vibrations_per_cm": [3562], "bonded_neighbours_Å": {"Al3": "N13 1.88, N17 1.88, N126 1.97, N15 1.97", "N126": "H127 1.01, Al6 1.97, Al3 1.97, Al1 1.98"}, "bader_charges_e": {"Al3": 2.48, "N126": -2.0}, "gap_eV": {"r²SCAN+rVV10": 4.25, "HSE06-D3(BJ)": 5.03}, "band_edges_from_the_vacuum_eV": {"r²SCAN+rVV10": {"highest_filled": -7.5, "lowest_empty": -3.25}, "HSE06-D3(BJ)": {"highest_filled": -8.0, "lowest_empty": -2.98}}, "dipole_e_Å": 0.13, "other_bonds_since_the_reactants": "Al1–N126 and Al3–N126 formed, and Al10–N126 parted"}, {"state": "the leaving gas", "is": "a molecule of H₂", "lengths_Å": {"H128–H125": 0.74}, "stiff_vibrations_per_cm": [4433], "bonded_neighbours_Å": {"H125": "H128 0.74", "H128": "H125 0.74"}, "bader_charges_e": {"H125": 0.0, "H128": 0.0}, "homo_lumo_gap_eV": {"r²SCAN+rVV10": 10.91, "HSE06-D3(BJ)": 11.49}}]}, "structures": {"about": "Positions in Å of the reacting groups and the atoms that hold them, with the vacuum along +z. The slab is periodic in its plane, so two bonded atoms may be printed a cell apart. The minima and saddles are r²SCAN+rVV10's.", "the path's start": "Al1 3.56 0.17 16.07; Al3 0.85 1.56 16.14; Al6 3.55 2.91 16.07; N13 1.78 0.02 15.48; N15 -0.92 1.54 15.43; N17 1.79 3.08 15.46; H125 0.67 1.64 17.71; N126 3.40 1.55 17.53; H127 4.27 1.55 18.07; H128 2.63 1.55 18.20", "the saddle": "Al1 3.54 0.19 16.11; Al3 0.98 1.55 16.06; Al6 3.53 2.89 16.11; N13 1.77 -0.01 15.42; N15 -0.85 1.55 15.49; N17 1.77 3.11 15.42; H125 0.54 1.57 17.81; N126 3.01 1.55 17.38; H127 3.27 1.54 18.36; H128 1.41 1.57 17.80", "the path's end": "Al1 3.48 0.17 16.08; Al3 1.11 1.55 16.08; Al6 3.48 2.91 16.08; N13 1.76 -0.05 15.34; N15 -0.79 1.56 15.57; N17 1.77 3.15 15.34; H125 -1.87 2.84 17.94; N126 2.69 1.55 17.26; H127 2.69 1.54 18.27; H128 -1.76 3.60 17.92"}, "notes_on_the_results": {"doubts": ["As relaxed, the surface differs from the surface as it was built and described: it has gained 1 Al–N bond."]}, "run_times": ["relaxations with the learned potential PET-MAD and D3(BJ) (128 atoms): 161 s on 8 vCPUs (AMD EPYC).", "search for the step's paths with the learned potential PET-MAD and D3(BJ) (128 atoms): 3,240 s on 16 vCPUs (AMD EPYC).", "r²SCAN+rVV10 relaxation in our DFT code, with the learned potential PET-MAD choosing the steps, 2 runs (126 to 128 atoms): 49 to 54 s each on 16 vCPUs (AMD EPYC).", "r²SCAN+rVV10 single point in our DFT code, with a search for lower electronic states, 7 runs (126 to 128 atoms): 154 to 725 s each on 16 vCPUs (AMD EPYC, AMD EPYC 9755, Intel Xeon).", "r²SCAN+rVV10 search for saddles and their ends in our DFT code, with the learned potential PET-MAD choosing the steps (128 atoms): 4,227 s on 16 vCPUs (Intel Xeon).", "r²SCAN+rVV10 relaxation of a molecule in our DFT code, with the learned potential PET-MAD choosing the steps (2 atoms): 38 s on 8 vCPUs (Intel Xeon).", "r²SCAN+rVV10 single point of a molecule in our DFT code, with a search for lower electronic states (2 atoms): 54 s on 8 vCPUs (Intel Xeon).", "rev-vdW-DF2 single point of a molecule in our DFT code, with a search for lower electronic states (2 atoms): 31 s on 8 vCPUs (Intel Xeon).", "RPBE single point of a molecule in our DFT code, with a search for lower electronic states (2 atoms): 15 s on 8 vCPUs (Intel Xeon).", "HSE06-D3(BJ) single point of a molecule in our DFT code, with a search for lower electronic states (2 atoms): 26 s on 8 vCPUs (Intel Xeon).", "ωB97M-V single point of a molecule in our DFT code, with a search for lower electronic states (2 atoms): 96 s on 8 vCPUs (Intel Xeon).", "rev-vdW-DF2 single point in our DFT code, with a search for lower electronic states (128 atoms): 133 s on 16 vCPUs (Intel Xeon).", "RPBE single point in our DFT code, with a search for lower electronic states (128 atoms): 52 s on 16 vCPUs (AMD EPYC).", "HSE06-D3(BJ) single point in our DFT code, with a search for lower electronic states (128 atoms): 345 s on 16 vCPUs (AMD EPYC).", "ωB97M-V single point in our DFT code, with a search for lower electronic states (128 atoms): 3,971 s on 16 vCPUs (Intel Xeon).", "rev-vdW-DF2 single points on 3 structures in our DFT code, with a search for lower electronic states (128 atoms): 521 s on 16 vCPUs (Intel Xeon).", "RPBE single points on 3 structures in our DFT code, with a search for lower electronic states (128 atoms): 162 s on 16 vCPUs (AMD EPYC).", "HSE06-D3(BJ) single points on 3 structures in our DFT code, with a search for lower electronic states (128 atoms): 1,262 s on 16 vCPUs (AMD EPYC).", "ωB97M-V single points on 3 structures in our DFT code, with a search for lower electronic states (128 atoms): 3,675 s on 16 vCPUs (AMD EPYC).", "r²SCAN+rVV10 force constants by finite differences in our DFT code, 4 runs (126 to 128 atoms): 728 to 2,073 s each on 16 vCPUs (AMD EPYC, Intel Xeon).", "r²SCAN+rVV10 force constants by finite differences in our DFT code (2 atoms): 76 s on 8 vCPUs (Intel Xeon)."]}